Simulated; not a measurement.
{"material": "amorphous Nb₆₄Ge₂₈Ta₈ oxide", "family": "optical oxide films and glasses", "design": {"base": "Nb", "second": "Ta", "second_percent": 8, "third": "Ge", "third_percent": 28, "fourth": null, "fourth_percent": 0}, "nominal_atomic_percent": {"Ge": 8.33, "Nb": 19.05, "O": 70.24, "Ta": 2.38}, "method": "One cell of this glass, which learned potentials quenched from the melt and DFT then relaxed. One cell's values scatter about the glass's. Springs kept the hot anions from pairing. So fast a quench leaves more disorder than a real glass has, and the composition may really crystallise or unmix. VASP then calculated the cells in r²SCAN+rVV10 at one k-point, without spin. A cell counts as relaxed if no force is over 0.15 eV/Å. A learned potential proposes how the ions follow a strain or a field, and directions in which it slides are pinned. That can leave one cell's modulus a fifth too high. The moduli are Voigt's averages, an upper bound. Neighbours are counted within 1.32 times the cation's usual distance to its three nearest anions, and their means are over the cations. The mean bond length averages each kind of bond's median. The formation energy is from the elements' crystals and molecules, whose runs had their own cutoff and k-meshes, with no correction. The electrons' responses are plain r²SCAN's. The spectrum is of independent electrons on a finer mesh, with the empty bands raised by HSE06's shift. Tauc's line is fitted where α is 30,000 to 200,000 per cm, and no gap is given where it ends well below the cells' lowest transitions. The index is at 633 nm, from ε∞ in a finite field, with that spectrum's dispersion.", "check_against_measurements": {"summary": "Against measurements on dense films and bulk glasses of oxides and oxynitrides, this method's mean error, and its root-mean-square error in a change, were: density 1% low and 5% (45 cases); Young's modulus 18% low and 21% (29 cases); index 1% high and 3% (34 cases); dielectric constant κ 3% low and 37% (76 cases); Tauc gap 13% low and 23% (31 cases, and 1 with no value). Over amorphous materials of all sorts, they were 1% high and 2% for 50 bond lengths, and 1% high and 13% for 53 coordination numbers. No formation energy or thermal conductivity was compared.", "properties": {"density": {"bar": "met", "least_change_taken_as_resolved": "12%"}, "Young's modulus": {"bar": "missed, with an error in a change of 21% (23% among films), against a bar of 11% and 64% for predicting no change", "least_change_taken_as_resolved": "26%"}, "refractive index": {"bar": "missed, with an error in a change of 4.1% among films, against a bar of 3.5% and 19% for predicting no change", "least_change_taken_as_resolved": "7%"}, "dielectric constant κ": {"bar": "missed, with an error in a change of 37% (45% among films), against a bar of 15% and 90% for predicting no change", "least_change_taken_as_resolved": "57%"}, "Tauc gap": {"bar": "missed, with an error in a change of 23%, against a bar of 9% and 39% for predicting no change", "least_change_taken_as_resolved": "26%"}, "mean bond length": {"bar": "missed, with an error in a change of 2.7% among films, against a bar of 2% and 22% for predicting no change", "least_change_taken_as_resolved": "4%"}, "mean coordination number": {"bar": "missed, with an error in a change of 13% (15% among films), against a bar of 10% and 69% for predicting no change", "least_change_taken_as_resolved": "17%"}}}, "atoms_in_the_cell": {"Ge": 8, "Nb": 19, "O": 71, "Ta": 3}, "density_g_per_cm3": 4.25, "youngs_modulus_gpa": 55.279, "mean_coordination": 4.967, "mean_bond_length_angstrom": 1.89, "formation_energy_ev_per_atom": -2.592, "static_dielectric_constant": 16.519, "refractive_index": 1.973, "tauc_gap_ev": 4.44, "bulk_modulus_gpa": 30.848, "shear_modulus_gpa": 23.007, "electronic_dielectric_constant": 3.723, "hse06_gap_between_levels_at_gamma_ev": 4.407, "failures": [], "structure_from_the_learned_potential": {"cubic_cell_side_angstrom": 11.705, "positions_angstrom": {"Ge": [[2.854, 0.252, 2.391], [3.843, 2.371, 4.291], [9.12, 11.186, 11.651], [8.572, 4.911, 3.94], [5.552, 4.818, 8.666], [10.121, 1.742, 1.745], [0.931, 8.006, 8.847], [0.672, 9.337, 6.047]], "Nb": [[0.773, 2.805, 9.129], [4.057, 2.018, 7.571], [5.982, 10.86, 1.355], [6.197, 4.753, 0.004], [2.153, 5.155, 3.717], [11.04, 5.398, 10.003], [5.215, 10.266, 7.04], [11.637, 10.17, 1.93], [7.065, 10.961, 4.706], [10.861, 0.097, 4.701], [0.204, 11.157, 10.095], [4.098, 11.305, 9.766], [3.557, 8.331, 4.964], [4.65, 7.162, 1.728], [10.739, 6.699, 1.976], [1.525, 3.008, 0.88], [2.832, 5.76, 10.623], [11.237, 3.63, 5.743], [8.095, 6.88, 8.694]], "O": [[2.343, 2.603, 7.809], [7.57, 10.318, 11.649], [1.774, 2.523, 10.65], [8.816, 7.452, 7.127], [3.634, 7.104, 0.191], [2.583, 1.443, 1.137], [4.013, 5.471, 9.181], [0.592, 6.027, 2.692], [9.85, 10.352, 1.286], [11.073, 0.619, 2.726], [6.922, 10.865, 6.812], [11.524, 1.883, 5.162], [5.917, 8.684, 0.952], [1.844, 3.601, 2.657], [4.981, 2.525, 2.989], [2.047, 9.443, 4.929], [1.271, 4.943, 9.581], [2.779, 6.705, 4.98], [0.664, 4.869, 5.057], [2.145, 7.408, 9.925], [3.221, 3.934, 4.764], [0.329, 11.306, 0.185], [0.043, 10.959, 6.222], [0.03, 8.402, 1.465], [1.622, 8.661, 7.382], [8.902, 2.386, 2.779], [4.798, 11.102, 11.444], [8.173, 6.404, 4.744], [4.412, 4.603, 11.593], [1.903, 4.782, 0.309], [7.113, 4.014, 3.751], [11.066, 8.22, 5.882], [9.966, 11.093, 10.141], [10.088, 7.65, 3.465], [8.168, 8.417, 9.789], [9.127, 0.052, 5.03], [11.24, 10.113, 3.801], [8.901, 7.652, 0.921], [4.594, 8.48, 6.533], [6.925, 3.418, 1.034], [10.954, 6.031, 11.702], [3.472, 5.905, 2.598], [5.228, 10.465, 5.028], [3.96, 11.62, 7.468], [1.775, 10.624, 2.257], [0.16, 9.378, 9.583], [2.283, 11.095, 9.857], [4.432, 11.211, 2.339], [10.942, 3.504, 10.065], [5.098, 9.89, 8.964], [9.26, 1.179, 0.333], [6.891, 6.525, 10.893], [11.387, 2.803, 1.108], [11.354, 6.848, 8.738], [2.658, 1.125, 3.899], [8.235, 9.325, 5.012], [11.458, 3.685, 7.545], [6.892, 1.029, 4.171], [6.488, 6.137, 8.011], [6.958, 10.309, 2.94], [6.517, 4.102, 9.93], [6.715, 0.82, 1.449], [9.548, 5.244, 2.526], [9.188, 5.547, 9.352], [4.535, 1.744, 5.766], [5.162, 3.551, 7.559], [4.423, 8.296, 3.31], [9.521, 4.122, 5.23], [6.085, 6.043, 1.609], [4.581, 1.406, 9.346], [0.194, 1.035, 8.956]], "Ta": [[6.899, 2.389, 2.74], [9.291, 7.879, 5.202], [7.532, 8.187, 11.627]]}}, "structure_relaxed_by_dft": {"cubic_cell_side_angstrom": 11.629, "positions_angstrom": {"Ge": [[2.817, 0.235, 2.384], [3.753, 2.361, 4.263], [9.015, 11.167, 11.567], [8.474, 4.876, 3.887], [5.526, 4.779, 8.545], [10.053, 1.768, 1.752], [0.911, 7.951, 8.746], [0.696, 9.296, 5.956]], "Nb": [[0.799, 2.784, 9.085], [4.017, 1.996, 7.499], [5.918, 10.723, 1.376], [6.221, 4.711, 11.594], [2.149, 5.182, 3.74], [10.975, 5.328, 9.913], [5.143, 10.158, 7.07], [11.528, 10.108, 1.917], [6.999, 10.871, 4.717], [10.77, 0.129, 4.683], [0.155, 11.073, 10.013], [4.041, 11.243, 9.744], [3.641, 8.386, 4.908], [4.66, 7.049, 1.698], [10.668, 6.646, 1.94], [1.548, 3.007, 0.914], [2.83, 5.752, 10.547], [11.137, 3.654, 5.769], [8.051, 6.823, 8.663]], "O": [[2.313, 2.618, 7.715], [7.485, 10.264, 11.553], [1.808, 2.507, 10.589], [8.81, 7.356, 7.091], [3.613, 7.114, 0.176], [2.59, 1.415, 1.114], [3.993, 5.416, 9.096], [0.623, 5.968, 2.67], [9.729, 10.324, 1.292], [11.012, 0.627, 2.718], [6.816, 10.857, 6.799], [11.416, 1.911, 5.175], [5.877, 8.647, 0.903], [1.928, 3.579, 2.659], [4.898, 2.486, 2.951], [2.108, 9.472, 4.88], [1.292, 4.896, 9.49], [2.793, 6.765, 4.862], [0.668, 4.863, 5.065], [2.12, 7.383, 9.853], [3.197, 3.931, 4.8], [0.271, 11.249, 0.185], [0.02, 10.897, 6.193], [0.002, 8.347, 1.416], [1.637, 8.648, 7.319], [8.826, 2.372, 2.811], [4.724, 11.079, 11.434], [8.088, 6.388, 4.683], [4.432, 4.627, 11.537], [1.924, 4.772, 0.307], [7.005, 3.984, 3.725], [11.06, 8.117, 5.815], [9.845, 11.047, 10.045], [10.041, 7.582, 3.436], [8.188, 8.391, 9.722], [9.026, 0.062, 4.984], [11.163, 10.04, 3.8], [8.877, 7.576, 0.904], [4.534, 8.363, 6.578], [6.878, 3.344, 1.001], [10.923, 5.986, 11.603], [3.539, 5.812, 2.582], [5.144, 10.244, 5.032], [3.879, 11.505, 7.45], [1.753, 10.522, 2.21], [0.101, 9.289, 9.513], [2.237, 10.994, 9.818], [4.397, 11.113, 2.402], [10.888, 3.442, 10.07], [5.073, 9.807, 8.984], [9.21, 1.241, 0.31], [6.88, 6.488, 10.706], [11.33, 2.841, 1.16], [11.28, 6.763, 8.624], [2.561, 1.106, 3.889], [8.189, 9.27, 5.053], [11.322, 3.73, 7.577], [6.78, 0.995, 4.162], [6.455, 6.11, 7.9], [6.922, 10.197, 2.958], [6.485, 4.049, 9.813], [6.717, 0.756, 1.471], [9.474, 5.184, 2.472], [9.114, 5.456, 9.292], [4.467, 1.641, 5.703], [5.149, 3.51, 7.431], [4.481, 8.212, 3.234], [9.441, 4.143, 5.202], [6.204, 6.048, 1.524], [4.519, 1.419, 9.283], [0.206, 1.016, 8.877]], "Ta": [[6.817, 2.339, 2.706], [9.248, 7.817, 5.186], [7.505, 8.133, 11.533]]}}, "run_times": ["melt and quench on the learned potential PET-MAD-S 1.6 (with VASP's single points, to correct its pressure), 6 runs (101 to 104 atoms): 5,545 to 14,812 s each on 4 vCPUs (AMD EPYC, Intel Xeon).", "r²SCAN+rVV10 relaxation in VASP, 6 runs (101 to 104 atoms): 1,491 to 3,168 s each on 16 vCPUs (AMD EPYC, Intel Xeon).", "r²SCAN response to a field in VASP, 4 runs (101 to 104 atoms): 1,711 to 5,230 s each on 16 vCPUs (AMD EPYC, Intel Xeon).", "r²SCAN+rVV10 force constants in VASP, 4 runs (101 to 104 atoms): 1,587 to 2,205 s each on 16 vCPUs (AMD EPYC, Intel Xeon).", "r²SCAN+rVV10 elastic constants in VASP, 5 runs (101 to 104 atoms): 2,688 to 3,947 s each on 16 vCPUs (AMD EPYC, Intel Xeon).", "HSE06 levels in VASP, 4 runs (101 to 104 atoms): 321 to 429 s each on 16 vCPUs (AMD EPYC).", "r²SCAN optical spectrum in VASP, 4 runs (101 to 104 atoms): 1,125 to 1,448 s each on 16 vCPUs (AMD EPYC, Intel Xeon).", "r²SCAN response to a field in VASP (again, by damped steps, as the Born charges had missed their sum rule), 2 runs (101 to 104 atoms): 4,523 to 7,034 s each on 16 vCPUs (AMD EPYC, Intel Xeon).", "r²SCAN+rVV10 elastic constants in VASP, with no result: 2,389 s on 16 vCPUs (AMD EPYC)."]}